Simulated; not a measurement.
{"material": "W(110) on VSi-ended V₃Si(001) (A15 structure)", "family": "metal films on silicides and a germanide", "design": {"metal": "W(110)", "substrate": "V3Si(001):VSi"}, "interface": "W(110) on VSi-ended V₃Si(001) (A15 structure)", "metal_structure": "bcc", "model": "A clean film on a clean face, at 0 K. It is strained to a common cell with at least six of its atoms to a layer, and never to a smaller one or a multiple of that, even where the two lattices match, so it usually meets the face at many different sites. The work of adhesion is the work to part them, or twice the metal's surface energy if that is less. The contact angle follows from it by the Young–Dupré equation.", "method": "r²SCAN+rVV10 with PAW at 450 eV, in the DFT code. The learned potential PET-MAD searched for the face's reconstruction and the film's placing, and DFT relaxed the lowest that it found, with the ceramic's lower half held and the film's outer layers rigid. There is no dipole correction. Each material's crystal and surface energy, and an insulator's band edges, were calculated once beforehand, and aren't among this design's timed runs.", "check_against_measurements": {"summary": "No measurement of wetting was found for these crystals, so the values are unchecked. On insulating oxides and halides, the same method's changes were 0.73 J/m² off, against 0.84 for predicting none.", "properties": {}}, "warnings": ["This face's ending names its highest atoms, or an ionic crystal's highest cation, which needn't make up its whole outer plane."], "work_of_adhesion_J_per_m2": 5.43, "work_to_part_J_per_m2": 5.43, "work_to_part_before_sides_relax_J_per_m2": 5.67, "work_to_part_by_PET_MAD_J_per_m2": 4.87, "given_back_as_sides_relax_J_per_m2": {"film": 0.13, "ceramic": 0.11}, "contact_angle_degrees": 67, "metal_surface_energy_J_per_m2": 3.91, "ceramic_surface_energy_mean_of_both_faces_J_per_m2": 2.97, "first_layer_above_highest_ceramic_atom_angstrom": 2.12, "first_layer_to_nearest_ceramic_atom": {"W–V": {"least_angstrom": 2.6, "mean_angstrom": 2.64, "film_atoms": 6, "film_atoms_near_the_least": 6, "near_means_within_angstrom": 0.35}, "W–Si": {"least_angstrom": 2.62, "mean_angstrom": 2.72, "film_atoms": 6, "film_atoms_near_the_least": 6, "near_means_within_angstrom": 0.35}}, "in_the_top_angstrom_of_a_cell_of_the_bare_face": "1 Si and 3 V", "area_angstrom2": 43.6, "film_principal_strains": [0.0442, -0.0155], "angle_as_laid_between_film_shortest_in_plane_bond_and_face_shortest_repeat_degrees": 33.7, "k_mesh": [5, 3, 1], "crystals": ["V₃Si is indexed in Pm-3n, with a = 4.668 Å, as DFT relaxed it. It started from the Crystallography Open Database's entry 2300555, which PET-MAD relaxed first."], "structure_relaxed_by_PET_MAD": {"cell_angstrom": [[4.668, 0.0, 0.0], [0.0, 9.337, 0.0], [0.0, 0.0, 27.848]], "elements": ["V", "V", "V", "V", "Si", "Si", "V", "V", "V", "V", "V", "V", "Si", "Si", "V", "V", "V", "V", "V", "V", "Si", "Si", "V", "V", "V", "V", "V", "V", "Si", "Si", "V", "V", "W", "W", "W", "W", "W", "W", "W", "W", "W", "W", "W", "W", "W", "W", "W", "W", "W", "W", "W", "W", "W", "W", "W", "W"], "positions_angstrom": [[2.484, 5.845, 13.48], [2.19, 1.174, 13.478], [2.186, 8.167, 13.474], [2.486, 3.496, 13.474], [4.5, 9.339, 13.57], [4.841, 4.672, 13.57], [4.668, 7.006, 12.592], [4.675, 2.337, 12.594], [1.139, 0.002, 11.282], [1.207, 4.668, 11.236], [3.469, -0.001, 11.236], [3.536, 4.67, 11.283], [2.335, 7.003, 11.236], [2.337, 2.334, 11.235], [0.002, 7.004, 10.128], [0.004, 2.336, 10.128], [2.334, 5.836, 8.934], [2.334, 1.167, 8.934], [2.334, 8.17, 8.934], [2.334, 3.501, 8.934], [0.0, 0.0, 8.934], [0.0, 4.668, 8.934], [4.668, 7.002, 7.685], [4.668, 2.334, 7.685], [1.12, 0.0, 6.643], [1.12, 4.669, 6.643], [3.548, 9.336, 6.643], [3.548, 4.668, 6.643], [2.334, 7.002, 6.595], [2.334, 2.334, 6.595], [0.0, 7.002, 5.5], [0.0, 2.334, 5.5], [3.526, 1.585, 15.634], [5.81, 3.108, 15.633], [3.454, 4.679, 15.762], [5.809, 6.252, 15.636], [3.526, 7.778, 15.635], [5.884, 0.01, 15.763], [3.506, 0.011, 17.906], [5.844, 1.572, 17.902], [3.493, 3.118, 17.9], [5.832, 4.679, 17.904], [3.492, 6.24, 17.901], [5.843, 7.787, 17.901], [3.501, 1.567, 20.112], [5.835, 3.123, 20.112], [3.501, 4.679, 20.112], [5.835, 6.236, 20.112], [3.501, 7.792, 20.112], [5.835, 0.011, 20.112], [3.501, 0.011, 22.348], [5.835, 1.567, 22.348], [3.501, 3.123, 22.348], [5.835, 4.679, 22.348], [3.501, 6.236, 22.348], [5.835, 7.792, 22.348]]}, "structure_relaxed_by_DFT": {"cell_angstrom": [[4.668, 0.0, 0.0], [0.0, 9.337, 0.0], [0.0, 0.0, 27.848]], "elements": ["V", "V", "V", "V", "Si", "Si", "V", "V", "V", "V", "V", "V", "Si", "Si", "V", "V", "V", "V", "V", "V", "Si", "Si", "V", "V", "V", "V", "V", "V", "Si", "Si", "V", "V", "W", "W", "W", "W", "W", "W", "W", "W", "W", "W", "W", "W", "W", "W", "W", "W", "W", "W", "W", "W", "W", "W", "W", "W"], "positions_angstrom": [[2.524, 5.842, 13.474], [2.144, 1.174, 13.474], [2.143, 8.161, 13.471], [2.525, 3.492, 13.471], [4.448, 9.336, 13.558], [4.888, 4.667, 13.558], [4.668, 7.002, 12.576], [4.669, 2.333, 12.577], [1.137, -0.001, 11.286], [1.218, 4.667, 11.218], [3.449, -0.001, 11.218], [3.531, 4.667, 11.286], [2.334, 7.001, 11.217], [2.334, 2.333, 11.217], [-0.0, 7.002, 10.117], [-0.0, 2.334, 10.117], [2.334, 5.836, 8.934], [2.334, 1.167, 8.934], [2.334, 8.17, 8.934], [2.334, 3.501, 8.934], [0.0, 0.0, 8.934], [0.0, 4.668, 8.934], [4.668, 7.002, 7.685], [4.668, 2.334, 7.685], [1.12, 0.0, 6.643], [1.12, 4.669, 6.643], [3.548, 9.336, 6.643], [3.548, 4.668, 6.643], [2.334, 7.002, 6.595], [2.334, 2.334, 6.595], [0.0, 7.002, 5.5], [0.0, 2.334, 5.5], [3.529, 1.586, 15.637], [5.813, 3.097, 15.637], [3.463, 4.675, 15.756], [5.808, 6.254, 15.638], [3.524, 7.766, 15.637], [5.873, 0.007, 15.756], [3.502, 0.007, 17.886], [5.846, 1.571, 17.88], [3.492, 3.111, 17.879], [5.835, 4.675, 17.886], [3.49, 6.239, 17.88], [5.845, 7.779, 17.879], [3.501, 1.562, 20.09], [5.835, 3.118, 20.09], [3.501, 4.674, 20.09], [5.835, 6.231, 20.09], [3.501, 7.787, 20.09], [5.835, 0.006, 20.09], [3.501, 0.006, 22.325], [5.835, 1.562, 22.325], [3.501, 3.118, 22.325], [5.835, 4.674, 22.325], [3.501, 6.231, 22.325], [5.835, 7.787, 22.325]]}, "run_times": ["search of a film's placings with PET-MAD (56 atoms): 48 s on 16 vCPUs (AMD EPYC).", "r²SCAN+rVV10 relaxation of a slab, 5 runs (24 to 56 atoms): 39 to 159 s each on 16 vCPUs (AMD EPYC, Intel Xeon)."]}